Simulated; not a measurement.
{"formula": "Sr2AgSn8", "space_group": "P4/mmm", "property": "relaxed structure and formation energy", "method": {"name": "r²SCAN", "program": "dft", "known_error": "On alloys and other crystals with few anions or none in our tests, it missed measured formation enthalpies by 0.05 eV per atom and volumes by 1.5% on average. Its competing phases and elements may have used any of our builds. Put on one zero, their energies agreed within 0.13 meV per atom in nine of ten, but about one magnetic run in fifty ended in another state."}, "notes": ["A learned potential took the relaxation's first steps, and DFT finished it. No distortion of lower symmetry was looked for, except any that an order of spins or orbitals brings, so the crystal may be unstable against one.", "The values with spin–orbit coupling rest on a further run, with no atom moved. All the others leave it out.", "The hull is built from a list of measured and predicted phases of these elements, in the same method. Most of those were relaxed by a learned potential and then loosely by DFT, which in a few left the potential's cell as it was.", "In our tests the cohesive energies of 22 transition metals missed by 0.4 eV per atom on average, and a compound carries its elements' errors in proportion.", "The states at the Fermi level are averaged over about 0.1 eV.", "A label such as Sn1 counts that element's sites, in the structure's order.", "The formation energy is relative to fcc Sr (ferromagnetic in r²SCAN, unlike the real metal; the moments lower that metal by about 8 meV per Sr atom), fcc Ag and grey Sn.", "Our list of phases has no other structure of this formula, so none was compared.", "r²SCAN puts grey tin, the reference for Sn, about 0.1 eV per atom too far below white tin, the metal (against the real difference in Mehl et al., arXiv:2010.07168). So a metal's formation energy can be about 0.1 eV too high for each Sn atom, as our fit to measured intermetallics also finds, with a wide scatter. That changes its energy above the hull only where elemental Sn is a competing phase."], "structure": {"cell": {"a": 4.956, "c": 12.526}, "sites": [["Sr", "2g", 0, 0, 0.3107], ["Ag", "1a", 0, 0, 0], ["Sn", "2e", 0, 0.5, 0.5], ["Sn", "2h", 0.5, 0.5, 0.3133], ["Sn", "4i", 0, 0.5, 0.1242]], "relaxed_in": "r²SCAN", "before_relaxation": {"source": "a calculated one from the Alexandria database", "space_group": "P4/mmm", "cell": {"a": 4.875, "c": 13.158}, "sites": [["Sr", "2g", 0, 0, 0.316], ["Ag", "1a", 0, 0, 0], ["Sn", "2e", 0, 0.5, 0.5], ["Sn", "2h", 0.5, 0.5, 0.3123], ["Sn", "4i", 0, 0.5, 0.1268]]}}, "values": {"formation_energy_eV_per_atom": -0.198, "energy_above_hull_meV_per_atom": 135, "cohesive_energy_eV_per_atom": 3.16, "band_gap_eV": 0.0, "states_at_fermi_level_per_eV_per_atom": 0.46, "unenhanced_sommerfeld_coefficient_mJ_per_K2_per_mol_of_atoms": 1.1, "density_g_per_cm3": 6.65, "volume_Å3_per_atom": 27.98, "magnetic_order": "none", "formation_energy_with_spin_orbit_eV_per_atom": -0.198, "band_gap_with_spin_orbit_eV": 0.0, "states_at_fermi_level_with_spin_orbit_per_eV_per_atom": 0.47, "dimensions_of_bonding": 3, "is_polar": false, "nearest_neighbours_Å": {"Ag–Sn": 2.93, "Sn–Sn": 3.11, "Sr–Sn": 3.41}, "neighbours": {"Sr": "12 Sn (4 at 3.41, 4 at 3.43 and 4 at 3.50 Å)", "Ag": "8 Sn at 2.93 Å [cube]", "Sn1": "8 Sn (4 at 3.41 and 4 at 3.50 Å) and 4 Sr at 3.43 Å", "Sn2": "8 Sn (4 at 3.41 and 4 at 3.43 Å) and 4 Sr at 3.50 Å", "Sn3": "2 Ag at 2.93 Å, 7 Sn (1 at 3.11, 2 at 3.43 and 4 at 3.50 Å) and 2 Sr at 3.41 Å"}, "shortest_distances_of_other_pairs_Å": {"Sr–Ag": 3.89}, "lowest_mixture_of_other_formulas": [{"formula": "SrSn2", "space_group": "P6_3mc", "share_of_atoms": 0.409, "formation_energy_eV_per_atom": -0.604, "structure_is_by_analogy": true}, {"formula": "Sn", "share_of_atoms": 0.364}, {"formula": "SrAg2Sn2", "space_group": "I4/mmm", "share_of_atoms": 0.227, "formation_energy_eV_per_atom": -0.381, "structure_is_from": "the Materials Project"}], "energy_above_that_mixture_meV_per_atom": 135}, "notes_on_the_results": {"notes": ["No moments survive from a start with parallel spins."]}, "run_times": {"relaxation_and_ground_state": ["The learned potential PET-MAD, first guess at the structure, which DFT may not use (11 atoms): 10 s on 4 vCPUs (AMD EPYC).", "r²SCAN single point, 4 runs (11 atoms): from 7 s (100 k-points, light settings) to 17 s (294 k-points) on 4 vCPUs (AMD EPYC), summing to 49 s.", "r²SCAN relaxation, 2 runs (11 atoms): 11 s (128 k-points, 5 steps) and 19 s (294 k-points, 7 steps) on 16 vCPUs (AMD EPYC).", "r²SCAN single point with band energies (11 atoms, 144 k-points, bands at 102 k-points): 11 s on 16 vCPUs (AMD EPYC).", "r²SCAN single point with density of states (11 atoms, 64 k-points, 512-point k-mesh for the density of states): 18 s on 4 vCPUs (AMD EPYC).", "r²SCAN+SOC single point with density of states (11 atoms, 64 k-points, 512-point k-mesh for the density of states): 24 s on 16 vCPUs (AMD EPYC).", "Together these used 22 vCPU-minutes."]}}